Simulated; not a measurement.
{"formula": "Mn2VSbO6", "space_group": "P2_1/c", "property": "orbital make-up of the electronic states", "method": {"name": "r²SCAN+U (U = 1.7 eV on Mn and 1 eV on V), with Löwdin's projections of the states", "program": "our DFT code", "known_error": "In our tests on eleven compounds of Cr to Ni, VASP's U, which acts on other orbitals than our DFT code's, gave the d states 1 to 9 points more of the valence edge, in one made the lowest empty state another band's, and moved the d states' centre up by up to 0.4 eV and the anion's p down by up to 0.6 in the five where those were compared, while another choice of orbitals often changes a share by 10 to 60% of itself."}, "notes": ["Our DFT code projects the states on free atoms' orbitals, made orthogonal by Löwdin's method, and our own script averages over energy, so counts and shares are approximate.", "A shell's centre is the mean energy of the middle 80% of its filled states, over all its element's atoms, and its marks are the means around their 10% and 90% points. Its count includes its share of the bonds, so a formally empty shell has one too.", "What a shell has below the lowest energy that is counted, as in the 2s bands of N, O and F, is left out, so its count can be short.", "Energies are from the valence-band top, and states are counted down to −12 eV, or −17 for Sb 5s. A shell may have gaps between its marks, so its centre is a mean and needn't be a level. Weight in a distant band can pull a mark far out, and the centre too.", "The U lowers the filled states of the shell that it acts on and raises the empty ones, so these figures depend on its size.", "The shares of the highest filled and the lowest empty state are means over any states that are degenerate with them. Those within 0.3 eV can differ, since a flatter band nearby can outweigh that state.", "The rest of the states lies in shells that aren't named, such as most elements' outer s, or in no orbital, as between the atoms. Most metals' empty p shells aren't projected on, so their neighbours' counts and shares take in part of that weight.", "These states are calculated without spin–orbit coupling, which would split Sb 5p.", "The remaining notes are on the crystal's structure and ground state.", "In our tests on oxides, the gap in r²SCAN with a U missed measured ones by 0.5 eV on average, and was about as often too wide as too narrow.", "r²SCAN+U can choose the wrong magnetic order, or give one to a crystal that really has none."], "caution": "The crystal's structure or ground state is in some doubt; see the notes after the results.", "values": {"filled_shells": {"Mn 3d": {"electrons_per_atom": 5.2, "centre_eV": -2.77, "lower_mark_eV": -5.1, "upper_mark_eV": -1.0}, "V 3d": {"electrons_per_atom": 3.1, "centre_eV": -2.14, "lower_mark_eV": -6.0, "upper_mark_eV": -0.1}, "Sb 5s": {"electrons_per_atom": 0.7, "centre_eV": -9.49, "lower_mark_eV": -9.6, "upper_mark_eV": -7.2}, "Sb 5p": {"electrons_per_atom": 1.1, "centre_eV": -6.36, "lower_mark_eV": -7.0, "upper_mark_eV": -4.0}, "O 2p": {"electrons_per_atom": 5.1, "centre_eV": -4.09, "lower_mark_eV": -6.7, "upper_mark_eV": -1.7}}, "shares_within_0.3_eV_of_the_valence_band_top_percent": {"V 3d": 71, "O 2p": 21, "Mn 3d": 4, "Sb 5s": 1, "Sb 5p": 1, "the rest": 2}, "shares_within_0.3_eV_of_the_conduction_band_bottom_percent": {"V 3d": 82, "O 2p": 13, "Mn 3d": 2, "Sb 5s": 1, "Sb 5p": 1, "the rest": 2}, "shares_of_the_highest_filled_state_percent": {"V 3d": 69, "O 2p": 24, "Mn 3d": 5, "Sb 5p": 1, "the rest": 1}, "shares_of_the_lowest_empty_state_percent": {"V 3d": 86, "O 2p": 8, "Mn 3d": 2, "Sb 5p": 1, "Sb 5s": 1, "the rest": 3}}, "structure": {"cell": {"a": 5.229, "b": 5.378, "c": 9.242, "beta": 123.56}, "sites": [["Mn", "4e", 0.2329, 0.0487, 0.7454], ["V", "2a", 0, 0, 0], ["Sb", "2d", 0.5, 0, 0.5], ["O", "4e", 0.1294, 0.1904, 0.4414], ["O", "4e", 0.2427, 0.6953, 0.4305], ["O", "4e", 0.3783, 0.0601, 0.2566]], "relaxed_in": "r²SCAN+U (U = 1.7 eV on Mn and 1 eV on V)", "starting_structure": "a calculated one from the Open Quantum Materials Database"}, "ground_state": {"method": "r²SCAN+U", "program": "our DFT code", "energy_above_hull_meV_per_atom": 35, "magnetic_order": "antiferromagnetic"}, "notes_on_the_results": {"notes": ["The remaining notes are on the crystal's structure and ground state.", "The electrons with a U may settle in several states, and this is the lowest that a search found in this cell."]}, "run_times": {"this_property": ["Our DFT code, r²SCAN+U single point with density of states (40 atoms, 45 k-points, 539-point k-mesh for the density of states, spin-polarised): 3.1 min on 16 vCPUs (AMD EPYC)."]}}